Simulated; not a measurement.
{"formula": "RhPt3Al4", "space_group": "R3", "property": "plasma frequency and Fermi velocity", "method": {"name": "r²SCAN", "program": "The DFT code and BoltzTraP2 26.3.1", "known_error": "In our tests on 28 metals, its plasma frequencies missed the measured ones by 13% in the median and were mostly too high, most of all in the magnets Fe and FeSn, at 1.7 and 2.6 times the measured."}, "notes": ["BoltzTraP2 interpolated the bands from 342 irreducible k-points. The sums over the Fermi surface are at 300 K, without spin–orbit coupling. The plasma frequency is Drude's, unscreened. All electrons are taken to have one mean free path λ, which isn't calculated. Correlations that make electrons heavier are left out."], "structure": {"cell": {"a": 6.87, "c": 8.413}, "sites": [["Rh", "3a", 0, 0, 0], ["Pt", "9b", 0.035, 0.7693, 0.4675], ["Al", "3a", 0, 0, 0.6985], ["Al", "9b", 0.1065, 0.3952, 0.8996]], "relaxed_in": "r²SCAN", "starting_structure": "a calculated one from the Open Quantum Materials Database"}, "values": {"plasma_frequency_eV": 4.25, "rms_fermi_velocity_1e5_m_per_s": 4.58, "resistivity_times_mean_free_path_1e-16_ohm_m2": 13.4, "lowest_plasma_frequency_eV": 4.12, "highest_plasma_frequency_eV": 4.5, "resistivity_times_mean_free_path_along_best_axis_1e-16_ohm_m2": 12.2, "resistivity_times_mean_free_path_along_worst_axis_1e-16_ohm_m2": 14.0}, "ground_state": {"method": "r²SCAN", "program": "dft", "energy_above_hull_meV_per_atom": 52, "magnetic_order": "none"}, "notes_on_the_results": {"notes": ["The plasma frequency is 4.12 eV in the ab plane and 4.50 along c, with a root mean square of 4.25. On their own k-mesh, these sums have 0.47 states per eV and atom at the Fermi level.", "The resistivity times λ is 14.0 × 10⁻¹⁶ Ω m² in the ab plane and 12.2 along c, with a harmonic mean of 13.4."]}, "run_times": {"this_property": ["r²SCAN single point with band energies (8 atoms, 432 k-points, bands at 120 k-points): 20 s on 4 vCPUs (AMD EPYC).", "r²SCAN single point with band energies, 2 runs (8 atoms, 432 k-points): 13 s (bands at 320 k-points) and 15 s (bands at 342 k-points) on 16 vCPUs (AMD EPYC).", "BoltzTraP2, band interpolation and Boltzmann transport, 2 runs (8 atoms, 4 bands): 4 s (120 irreducible k-points) and 5 s (342 irreducible k-points) on 4 vCPUs (AMD EPYC).", "Together these used 9.4 vCPU-minutes."]}}